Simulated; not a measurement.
{"formula": "LiAg2IrF8", "space_group": "P2/m", "property": "refractive index and optical absorption", "method": {"name": "r²SCAN+rVV10 by independent particles, moved to HSE06's gap, without excitons, local fields, phonons or spin–orbit coupling", "program": "dft", "known_error": "We have no test on magnets, and in our tests on 54 other crystals with direct gaps over 1.2 eV, it missed the refractive index measured below the gap by 3% on average."}, "notes": ["Spin–orbit coupling, which is left out, may change the gap and this spectrum.", "The onsets share the error of HSE06's gap. In our one test on a magnet of a 4d or 5d metal HSE06's gap was about 2 eV wider than the measured one, and in 44 magnetic insulators of 3d metals it missed by 0.7 eV on average.", "The remaining notes are on the crystal's structure and ground state.", "The ground state's two gaps alone don't show whether spin–orbit coupling has inverted the bands.", "Without a U, the gap in r²SCAN+rVV10 of a compound with moments on an open d shell can be several times too narrow.", "The magnetic orders were compared without spin–orbit coupling, which is strong on Ir, and can change which is lowest.", "r²SCAN+rVV10 can choose the wrong magnetic order, or give one to a crystal that really has none."], "caution": "Some of these results are doubtful; see the notes after them.", "structure": {"cell": {"a": 4.77, "b": 6.889, "c": 5.052, "beta": 97.92}, "sites": [["Li", "1a", 0, 0, 0], ["Ag", "2l", 0.5, 0.2352, 0.5], ["Ir", "1b", 0, 0.5, 0], ["F", "2m", 0.32, 0, 0.2365], ["F", "2n", 0.3564, 0.5, 0.2473], ["F", "4o", 0.1207, 0.2933, 0.7869]], "relaxed_in": "r²SCAN+rVV10", "starting_structure": "a calculated one from the Alexandria database"}, "values": {"refractive_index_at_long_wavelengths": 2.94, "electronic_permittivity": 8.66, "refractive_index_at_589_nm": 0.98, "refractive_index_at_589_nm_by_polarisation": {"along b": 0.61, "at 49° from a": 0.98, "at 41° from c": 1.24}, "birefringence_at_long_wavelengths": 1.52, "birefringence_at_589_nm": 0.634, "abbe_number": null, "onset_of_direct_absorption_at_1_per_μm_eV": 0.67, "onset_above_band_gap_eV": 0.04, "onset_of_direct_absorption_at_10_per_μm_eV": 0.72, "direct_absorption_at_589_nm_per_μm": 1.7, "efficiency_of_an_ideal_solar_cell_0.5_μm_thick_by_direct_absorption_percent": 18.9}, "ground_state": {"method": "r²SCAN+rVV10", "program": "dft", "energy_above_hull_meV_per_atom": 53, "magnetic_order": "antiferromagnetic"}, "notes_on_the_results": {"notes": ["Every transition is moved up by 0.42 eV, which makes the least direct gap 0.67 eV, as in HSE06. The band gap in HSE06 is 0.63 eV, and without phonons nothing is absorbed between the two.", "The transition across r²SCAN+rVV10's least direct gap is weak: its Kane energy 2|p|²/m is 0.02 eV, as a mean over polarisations. No transition at that point up to 3.0 eV higher has a mean Kane energy of 1 eV. But absorption is strong just above that gap, so the transition across the least direct gap doesn't describe the edge.", "Some polarisation reaches 1 per μm at 0.67 eV, and at 0.96 eV all of them do, a spread of 0.29 eV. The first polarisation lies along b and the last at 38° from a, 90° apart.", "Up to 8 eV, the mean ε₂, smoothed by 0.1 eV, has peaks of 16 at 0.9 eV, 2.9 at 1.7 eV, 0.48 at 2.3 eV and 3.3 at 4.8 eV.", "Light of 589 nm lies above the direct gap, so the index there is the real part of a complex one, which we haven't tested and which can change fast with the wavelength. The mean index rises by 0.5938 from 656 to 486 nm, for an Abbe number of -0.0, which doesn't count, since the crystal absorbs at or near those wavelengths.", "Sunlight (AM1.5G) offers 61.3 mA/cm² above the band gap of 0.63 eV, of which a film 500 nm thick on a mirror, with no reflection at its front, absorbs 57.2. With only the radiative loss of a perfect absorber with that gap, a film's efficiency would be 18.9%. That is as uncertain as the absorption near the edge.", "The shift exceeds the gap that it corrects, so the strength of the absorption near the edge is uncertain. Where that absorption is strong, the index is uncertain too, even at long wavelengths. In a magnet one shift for all transitions is crude, and those within an ion's own shell, which colour many such crystals, are missing. If p, d or f levels of Ir form a band edge, spin–orbit coupling mixes them, which can brighten a weak or forbidden transition, though not one that parity forbids, and can shrink the spread between polarisations."]}, "run_times": {"this_property": ["HSE06 single point with band energies, 3 runs (24 atoms, 20 k-points, spin-polarised): from 31 s (bands at 6 k-points) to 76 s (bands at 5 k-points) on 16 vCPUs, summing to 2.7 min.", "PBEsol+U single point, 4 runs (24 atoms, 10 k-points, spin-polarised): 16 to 18 s each on 4 vCPUs (Intel Xeon), summing to 66 s.", "PBEsol+U search for the lowest filling of the orbitals (24 atoms, 10 k-points, spin-polarised, light settings): 2.8 min on 4 vCPUs (Intel Xeon).", "PBEsol+U single point (24 atoms, 10 k-points, spin-polarised): 25 s on 4 vCPUs (Intel Xeon).", "r²SCAN+rVV10 single point with independent-particle optics (24 atoms, 120 k-points, 195 bands, k·p interpolation between the k-points, spin-polarised): 2.2 min on 16 vCPUs (Intel Xeon).", "r²SCAN+rVV10 single point with independent-particle optics (24 atoms, 120 k-points, 1 k-point for the optics, 38 empty bands, spin-polarised): 85 s on 16 vCPUs (Intel Xeon).", "Together these used 2.0 vCPU-hours."]}}